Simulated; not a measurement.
{"formula": "La4Ir2Sn3Ge2", "space_group": "C2/m", "property": "plasma frequency and Fermi velocity", "method": {"name": "r²SCAN", "program": "The DFT code and BoltzTraP2 26.3.1", "known_error": "In our tests on 28 metals, its plasma frequencies missed the measured ones by 13% in the median and were mostly too high, most of all in the magnets Fe and FeSn, at 1.7 and 2.6 times the measured."}, "notes": ["BoltzTraP2 interpolated the bands from 573 irreducible k-points. The sums over the Fermi surface are at 300 K, without spin–orbit coupling. The plasma frequency is Drude's, unscreened. All electrons are taken to have one mean free path λ, which isn't calculated. Correlations that make electrons heavier are left out."], "values": {"plasma_frequency_eV": 2.65, "rms_fermi_velocity_1e5_m_per_s": 3.43, "resistivity_times_mean_free_path_1e-16_ohm_m2": 25.6, "lowest_plasma_frequency_eV": 1.53, "highest_plasma_frequency_eV": 3.29, "resistivity_times_mean_free_path_along_best_axis_1e-16_ohm_m2": 17.5, "resistivity_times_mean_free_path_along_worst_axis_1e-16_ohm_m2": 69.7}, "structure": {"cell": {"a": 14.42, "b": 4.578, "c": 10.89, "beta": 128.1}, "sites": [["La", "4i", 0.0696, 0, 0.738], ["La", "4i", 0.3321, 0, 0.7221], ["Ir", "4i", 0.2295, 0, 0.1304], ["Sn", "2a", 0, 0, 0], ["Sn", "4i", 0.3783, 0, 0.4494], ["Ge", "4i", 0.3422, 0, 0.0184]], "relaxed_in": "r²SCAN", "starting_structure": "a calculated one, made by putting other elements into a structure from the Materials Project or the Crystallography Open Database and relaxing it with the learned potential PET-OMat"}, "ground_state": {"method": "r²SCAN", "program": "dft", "energy_above_hull_meV_per_atom": 54, "magnetic_order": "none"}, "notes_on_the_results": {"notes": ["The plasma frequency is 3.29 eV along b, 2.80 at 5° from a and 1.53 at 5° from the normal to the ab plane, with a root mean square of 2.65. On their own k-mesh, these sums have 0.59 states per eV and atom at the Fermi level.", "The resistivity times λ is 17.5 × 10⁻¹⁶ Ω m² along b, 21.9 at 4° from a and 69.7 at 4° from the normal to the ab plane, with a harmonic mean of 25.6."]}, "run_times": {"this_property": ["r²SCAN single point with band energies, 5 runs (11 atoms, 180 k-points): from 16 s (bands at 86 k-points) to 47 s (bands at 320 k-points) on 16 vCPUs (AMD EPYC), summing to 2.8 min.", "BoltzTraP2, band interpolation and Boltzmann transport, 3 runs (11 atoms): from 3 s (7 bands, 205 irreducible k-points) to 4 s (7 bands, 573 irreducible k-points) on 4 vCPUs (Intel Xeon), summing to 11 s.", "Together these used 46 vCPU-minutes."]}}